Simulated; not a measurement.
{"material": "amorphous SiO₂/largely crystalline HfO₂ with an oxide layer of 50% Al and 50% Hg", "family": "dipole layers between amorphous silica and largely crystalline hafnia", "design": {"dopant": "Hg", "codopant": "Al", "share": 50}, "added_cations_1e14_per_cm2": {"Al": 3.63, "Hg": 3.63}, "method": "Learned potentials made this structure. NEP89 quenched the two films, and PET-MAD relaxed them, and then, with every mass set to 25 u, melted the middle of the stack at 5000 K, held it at 3200 K for 4.5 ps, cooled it to 1400 K in 9 ps and then to 100 K, and relaxed it. r²SCAN at 500 eV (PAW, Γ point, dipole correction) then relaxed it for up to 12 steps, towards 0.12 eV/Å. Atoms tagged 0 stayed where the potentials put them, and those tagged 2 moved as one body. The undoped stacks' and crystalline oxides' values were calculated beforehand in the DFT code, with the same PAW files. A threshold shift is the vacuum step of a blank, which is the same stack with a layer of HfO₂, less this stack's.", "check_against_measurements": "This method missed its check: for six elements, differences between mean shifts were 0.32 V off, where 0.25 was allowed and predicting no change gives 0.44. That supports a large change's direction, and not its size. The other quantities are unchecked. Measured with Al alone, in other stacks: +40 mV for each 10¹⁴/cm² (Suarez-Segovia et al., IEEE Electron Device Letters), and +0.12 V for 0.56 nm of its oxide (Zheng et al., IEEE Transactions on Electron Devices, 2022). No measured shift was compared for Hg.", "limits": "There is no silicon channel, gate metal or fixed charge, and the layer was put at the interface by hand. The potentials have no explicit long-range electrostatics. PET-MAD's energies favour large dipoles more than r²SCAN's do, so it probably exaggerates differences between layers. The slab's free faces can set its gap. The melt's height is fixed by an assumed volume for each oxide, which the added thickness mostly repeats.", "note": "This is one small glass. Its step scatters from glass to glass by 0.6 to 1.2 V, depending on the layer, so only the mean of many is a prediction. A state's shares are as the DFT code divides it among the atoms, and another division would give other shares.", "zero_of_the_shifts": "The blank only adds HfO₂ to HfO₂, which should shift nothing, yet its vacuum step lies 0.26 ± 0.05 V from that of the stack with no layer, for an unknown cause. So the zero of these shifts is unsure by about that much, and those from the blank were mostly more negative than the measured ones.", "threshold_shift_of_all_cells_V": {"mean": -0.323, "standard_error": 0.075, "cells": 103, "mean_from_the_stack_with_no_layer": -0.052}, "r2SCAN": {"vacuum_step_hafnia_less_silica_eV": -1.841, "slab_gap_eV": 2.536, "highest_filled_state_shares": {"Si": 0.02, "O": 0.9, "Hf": 0.01, "Al": 0.0, "Hg": 0.07}, "lowest_empty_state_shares": {"Si": 0.01, "O": 0.48, "Hf": 0.04, "Al": 0.01, "Hg": 0.46}, "threshold_shift_V": 0.046, "largest_force_left_eV_per_angstrom": 0.267, "dopants": {"Al": {"effective_coordination_number": 4.34, "oxygen_bond_angstrom": 1.81, "share_of_its_oxygens_on_Si": 0.38, "share_of_its_oxygens_on_Hf": 0.75}, "Hg": {"effective_coordination_number": 2.34, "oxygen_bond_angstrom": 2.064, "share_of_its_oxygens_on_Si": 0.44, "share_of_its_oxygens_on_Hf": 0.56}}, "Si_O_Si_bridges": 42, "oxygens_on_one_Si": 12, "O_O_bonds": 0}, "structure_from_the_learned_potentials": {"cell_angstrom": [10.5, 10.5, 29.0], "elements": "Si O O Si O O Si O O O O O O O O O O O Si Si O Si O O O O Si Si O O Si O O Si Si O Si O Si Si O O O O Si Si O O O O O O O Si Si O O O Si Si Si O O Si O O O Si O O O Si O O O O Hf O O O O Hf O O O O Hf O O O O O O Hf O Hf O O Hf O O O O Hf Hf Hf Hf Hf O Hf Hf Hf Hf O Hf Hf Hf O Hf O O O O Hf O Hf O O O O O O O O O O Hf O O Hf O Hf O O Al Al O Al Hg O O O Hg O Hg O Al O O O O Hg", "tags": "001001101000110110010000100110111011001001111000011011011100100101110101111211211112112222121222212212221121211121221122111221112212122211222112111111111111111111", "positions_angstrom": [[9.808, 4.388, 6.167], [6.827, 3.411, 7.961], [3.074, 5.96, 13.204], [0.954, 9.727, 6.614], [6.502, 7.398, 5.618], [4.94, 7.063, 10.13], [3.002, 4.5, 9.358], [2.878, 5.903, 8.523], [8.505, 7.473, 9.971], [0.759, 0.532, 5.628], [5.803, 4.938, 6.17], [9.678, 7.114, 7.622], [4.368, 1.45, 14.613], [6.634, 3.107, 16.46], [9.866, 4.404, 7.782], [3.108, 8.382, 9.503], [0.765, 0.546, 10.852], [4.779, 7.23, 7.455], [6.358, 0.833, 6.602], [9.876, 1.407, 10.785], [8.28, 4.0, 5.772], [10.03, 7.358, 6.059], [0.396, 3.266, 5.674], [7.738, 0.859, 7.501], [6.495, 4.067, 10.471], [0.888, 8.255, 5.933], [6.811, 3.658, 6.364], [3.425, 7.483, 13.659], [5.101, 9.762, 10.563], [4.859, 0.7, 7.318], [10.473, 4.127, 9.272], [4.677, 7.534, 14.624], [7.302, 3.411, 13.086], [3.263, 0.778, 7.753], [5.832, 3.253, 9.243], [3.326, 4.731, 10.926], [3.914, 7.117, 8.798], [10.159, 9.804, 7.636], [7.628, 9.929, 15.257], [6.037, 6.415, 6.813], [4.265, 3.652, 8.78], [8.93, 2.418, 15.048], [5.767, 1.727, 9.811], [1.568, 3.823, 9.157], [3.95, 4.855, 12.411], [0.844, 1.93, 6.479], [7.196, 6.24, 7.972], [6.655, 10.052, 5.621], [10.175, 5.834, 5.492], [4.157, 1.242, 11.879], [10.175, 5.451, 10.164], [2.39, 1.992, 7.042], [3.651, 8.327, 12.259], [4.586, 0.793, 10.395], [7.415, 8.677, 6.015], [2.112, 8.021, 14.508], [9.902, 2.901, 10.141], [3.33, 0.89, 9.365], [9.21, 0.554, 8.148], [8.287, 7.394, 8.39], [3.568, 1.853, 13.232], [6.299, 2.237, 5.758], [8.869, 8.301, 5.371], [4.221, 8.424, 10.752], [10.222, 1.77, 7.679], [8.11, 5.62, 11.858], [9.204, 1.491, 12.212], [6.894, 4.542, 11.984], [7.6, 8.695, 7.658], [8.952, 0.53, 9.726], [2.43, 9.941, 7.282], [9.238, 6.447, 11.036], [6.228, 0.362, 19.937], [10.145, 7.366, 12.028], [4.369, 3.045, 17.706], [6.22, 9.059, 23.618], [8.279, 4.341, 15.805], [5.074, 8.164, 17.257], [2.722, 9.062, 23.62], [1.696, 3.688, 16.631], [8.163, 0.831, 18.009], [9.724, 9.561, 18.105], [8.136, 5.284, 18.052], [4.467, 6.657, 21.615], [2.506, 2.835, 19.439], [6.449, 10.495, 16.316], [4.465, 2.659, 23.191], [9.719, 6.62, 23.576], [0.969, 9.381, 21.806], [2.719, 3.807, 23.629], [9.82, 0.182, 19.944], [6.216, 1.366, 23.562], [7.426, 0.389, 13.992], [2.719, 10.496, 22.086], [0.961, 1.411, 21.606], [6.221, 10.497, 22.089], [4.465, 1.406, 21.606], [9.601, 5.557, 20.053], [9.72, 0.001, 22.092], [9.72, 9.064, 23.624], [6.198, 5.556, 19.822], [4.47, 9.379, 21.8], [7.969, 1.41, 21.61], [4.471, 7.913, 23.196], [2.638, 4.368, 18.165], [7.986, 1.89, 19.64], [0.966, 2.659, 23.196], [1.015, 7.01, 19.488], [6.214, 3.808, 23.619], [0.932, 1.486, 19.497], [6.254, 9.609, 18.273], [7.981, 6.906, 19.473], [7.972, 7.913, 23.197], [6.14, 8.097, 19.694], [6.217, 5.247, 22.095], [2.718, 5.248, 22.102], [4.442, 6.931, 19.529], [7.953, 8.507, 17.995], [0.97, 7.915, 23.201], [9.717, 1.368, 23.567], [9.753, 8.035, 19.608], [2.692, 0.412, 19.94], [1.998, 1.483, 13.428], [9.719, 5.25, 22.103], [7.972, 6.659, 21.614], [4.315, 1.668, 19.471], [9.808, 2.889, 19.635], [0.839, 8.398, 17.661], [7.97, 4.133, 21.809], [7.973, 9.382, 21.804], [2.797, 8.005, 19.407], [2.719, 6.62, 23.572], [9.093, 10.248, 16.011], [2.715, 1.366, 23.557], [0.968, 4.134, 21.814], [6.222, 6.617, 23.567], [5.281, 1.658, 16.307], [0.293, 0.918, 17.625], [4.464, 4.13, 21.804], [7.967, 2.661, 23.196], [9.716, 3.81, 23.628], [6.018, 4.518, 17.939], [6.331, 2.913, 19.32], [0.965, 6.662, 21.618], [9.32, 1.557, 16.639], [8.178, 1.898, 13.499], [2.745, 5.529, 20.001], [5.976, 7.35, 15.75], [0.476, 6.815, 14.645], [0.798, 5.403, 18.256], [4.6, 0.478, 17.888], [3.751, 3.468, 13.191], [0.246, 9.201, 11.414], [6.502, 5.689, 16.18], [2.886, 8.491, 16.926], [5.515, 5.269, 12.493], [9.738, 4.452, 18.614], [7.305, 8.361, 15.188], [4.279, 5.622, 17.93], [9.369, 3.331, 17.22], [9.507, 5.552, 15.014], [1.604, 2.572, 15.046]]}, "structure_after_r2SCAN": {"cell_angstrom": [10.5, 10.5, 29.0], "elements": "Si O O Si O O Si O O O O O O O O O O O Si Si O Si O O O O Si Si O O Si O O Si Si O Si O Si Si O O O O Si Si O O O O O O O Si Si O O O Si Si Si O O Si O O O Si O O O Si O O O O Hf O O O O Hf O O O O Hf O O O O O O Hf O Hf O O Hf O O O O Hf Hf Hf Hf Hf O Hf Hf Hf Hf O Hf Hf Hf O Hf O O O O Hf O Hf O O O O O O O O O O Hf O O Hf O Hf O O Al Al O Al Hg O O O Hg O Hg O Al O O O O Hg", "tags": "001001101000110110010000100110111011001001111000011011011100100101110101111211211112112222121222212212221121211121221122111221112212122211222112111111111111111111", "positions_angstrom": [[9.808, 4.388, 6.167], [6.827, 3.411, 7.961], [2.914, 6.059, 13.139], [0.954, 9.727, 6.614], [6.502, 7.398, 5.618], [4.856, 7.148, 10.177], [2.994, 4.501, 9.346], [2.878, 5.903, 8.523], [8.523, 7.537, 9.956], [0.759, 0.532, 5.628], [5.803, 4.938, 6.17], [9.678, 7.114, 7.622], [3.68, 1.52, 14.528], [6.087, 3.46, 16.122], [9.866, 4.404, 7.782], [3.069, 8.423, 9.358], [0.704, 0.609, 10.942], [4.779, 7.23, 7.455], [6.358, 0.833, 6.602], [9.815, 1.454, 10.783], [8.28, 4.0, 5.772], [10.03, 7.358, 6.059], [0.396, 3.266, 5.674], [7.738, 0.859, 7.501], [6.427, 4.134, 10.461], [0.888, 8.255, 5.933], [6.811, 3.658, 6.364], [3.049, 7.642, 13.509], [4.96, 9.837, 10.658], [4.859, 0.7, 7.318], [10.477, 4.142, 9.26], [4.292, 7.899, 14.432], [7.149, 3.722, 13.117], [3.263, 0.778, 7.753], [5.818, 3.262, 9.235], [3.302, 4.763, 10.912], [3.914, 7.117, 8.798], [10.159, 9.804, 7.636], [7.159, 10.287, 15.092], [6.037, 6.415, 6.813], [4.265, 3.652, 8.78], [8.664, 2.674, 14.831], [5.733, 1.758, 9.856], [1.566, 3.818, 9.153], [3.909, 5.036, 12.38], [0.844, 1.93, 6.479], [7.196, 6.24, 7.972], [6.655, 10.052, 5.621], [10.175, 5.834, 5.492], [3.964, 1.422, 11.833], [10.18, 5.477, 10.141], [2.39, 1.992, 7.042], [3.213, 8.419, 12.067], [4.498, 0.875, 10.426], [7.415, 8.677, 6.015], [1.712, 8.15, 14.31], [9.878, 2.929, 10.115], [3.283, 0.925, 9.355], [9.21, 0.554, 8.148], [8.287, 7.394, 8.39], [3.275, 2.157, 13.075], [6.299, 2.237, 5.758], [8.869, 8.301, 5.371], [4.046, 8.512, 10.69], [10.222, 1.77, 7.679], [8.074, 5.734, 11.776], [9.022, 1.619, 12.138], [6.783, 4.78, 11.9], [7.6, 8.695, 7.658], [8.95, 0.529, 9.724], [2.43, 9.941, 7.282], [9.262, 6.502, 10.987], [5.706, 0.871, 19.692], [10.181, 7.384, 11.984], [3.843, 3.443, 17.441], [5.686, 9.595, 23.362], [7.701, 4.548, 15.254], [4.608, 8.546, 17.058], [2.188, 9.598, 23.364], [1.259, 4.332, 16.199], [7.665, 1.276, 17.767], [9.235, 10.004, 17.874], [7.548, 5.826, 17.959], [3.933, 7.192, 21.359], [1.949, 3.324, 19.106], [5.954, 10.885, 16.096], [3.931, 3.194, 22.936], [9.184, 7.156, 23.32], [0.435, 9.917, 21.55], [2.185, 4.343, 23.373], [9.275, 0.701, 19.705], [5.682, 1.901, 23.306], [6.989, 0.703, 13.782], [2.185, 11.032, 21.83], [0.427, 1.946, 21.35], [5.687, 11.032, 21.833], [3.931, 1.942, 21.35], [9.141, 6.065, 19.797], [9.186, 0.536, 21.836], [9.186, 9.6, 23.368], [5.616, 6.033, 19.598], [3.936, 9.915, 21.544], [7.435, 1.945, 21.354], [3.936, 8.448, 22.94], [2.132, 4.856, 17.847], [7.488, 2.367, 19.369], [0.432, 3.194, 22.94], [0.487, 7.45, 19.214], [5.68, 4.343, 23.363], [0.397, 2.0, 19.258], [5.742, 10.056, 18.076], [7.466, 7.406, 19.261], [7.438, 8.448, 22.941], [5.602, 8.588, 19.492], [5.683, 5.783, 21.839], [2.184, 5.784, 21.846], [3.937, 7.381, 19.252], [7.445, 8.976, 17.799], [0.436, 8.45, 22.945], [9.183, 1.904, 23.311], [9.263, 8.528, 19.375], [2.163, 0.92, 19.694], [1.661, 2.247, 12.936], [9.185, 5.786, 21.847], [7.438, 7.194, 21.358], [3.769, 2.134, 19.204], [9.289, 3.401, 19.332], [0.335, 8.829, 17.394], [7.436, 4.668, 21.553], [7.439, 9.917, 21.548], [2.282, 8.463, 19.126], [2.185, 7.155, 23.316], [8.612, 10.621, 15.833], [2.181, 1.901, 23.301], [0.434, 4.67, 21.558], [5.688, 7.153, 23.311], [4.728, 2.021, 16.09], [-0.189, 1.383, 17.401], [3.93, 4.666, 21.548], [7.433, 3.197, 22.94], [9.182, 4.345, 23.372], [5.564, 4.965, 17.652], [5.851, 3.393, 19.017], [0.431, 7.197, 21.362], [8.854, 1.982, 16.464], [7.939, 2.077, 13.341], [2.218, 6.005, 19.712], [5.552, 7.718, 15.582], [0.076, 6.991, 14.563], [0.26, 5.844, 17.961], [4.078, 0.875, 17.674], [3.938, 3.652, 13.204], [0.243, 9.241, 11.43], [6.058, 6.022, 15.87], [2.407, 8.943, 16.711], [5.448, 5.573, 12.394], [9.155, 4.959, 18.308], [6.869, 8.72, 15.016], [3.806, 6.04, 17.642], [8.683, 3.805, 16.939], [9.009, 5.856, 14.828], [1.202, 3.293, 14.566]]}, "run_times": ["melt and quench of 2 cells with the learned potential PET-MAD, 64 runs (162 atoms): 2,296 to 6,358 s each on 4 vCPUs (AMD EPYC, Intel Xeon).", "r²SCAN relaxation, 126 runs (162 atoms): 115 to 1,462 s each on 16 vCPUs (AMD EPYC, Intel Xeon).", "HSE06 single point, 4 runs (162 atoms): 617 to 666 s each on 16 vCPUs (AMD EPYC)."]}